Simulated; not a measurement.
{"formula": "TaNb3Mn4", "space_group": "P4/mmm", "property": "plasma frequency and Fermi velocity", "method": {"name": "r²SCAN", "program": "The DFT code and BoltzTraP2 26.3.1", "known_error": "In our tests on 28 metals, its plasma frequencies missed the measured ones by 13% in the median and were mostly too high, most of all in the magnets Fe and FeSn, at 1.7 and 2.6 times the measured."}, "notes": ["BoltzTraP2 interpolated the bands from 7568 irreducible k-points. The sums over the Fermi surface are at 300 K, without spin–orbit coupling. The plasma frequency is Drude's, unscreened. All electrons are taken to have one mean free path λ, which isn't calculated. Correlations that make electrons heavier are left out."], "values": {"plasma_frequency_eV": 4.83, "rms_fermi_velocity_1e5_m_per_s": 6.79, "resistivity_times_mean_free_path_1e-16_ohm_m2": 14.7, "lowest_plasma_frequency_eV": 4.52, "highest_plasma_frequency_eV": 4.98, "resistivity_times_mean_free_path_along_best_axis_1e-16_ohm_m2": 13.9, "resistivity_times_mean_free_path_along_worst_axis_1e-16_ohm_m2": 16.4}, "structure": {"cell": {"a": 3.05, "c": 12.197}, "sites": [["Ta", "1a", 0, 0, 0], ["Nb", "1b", 0, 0, 0.5], ["Nb", "2g", 0, 0, 0.2499], ["Mn", "2h", 0.5, 0.5, 0.1246], ["Mn", "2h", 0.5, 0.5, 0.3749]], "relaxed_in": "r²SCAN", "starting_structure": "a calculated one from the Alexandria database"}, "ground_state": {"method": "r²SCAN", "program": "dft", "energy_above_hull_meV_per_atom": 47, "magnetic_order": "none"}, "notes_on_the_results": {"notes": ["The plasma frequency is 4.98 eV in the ab plane and 4.52 along c, with a root mean square of 4.83. On their own k-mesh, these sums have 0.27 states per eV and atom at the Fermi level.", "The resistivity times λ is 13.9 × 10⁻¹⁶ Ω m² in the ab plane and 16.4 along c, with a harmonic mean of 14.7."]}, "run_times": {"this_property": ["r²SCAN single point with band energies, 2 runs (8 atoms, 392 k-points): 17 s (bands at 84 k-points) and 23 s (bands at 180 k-points) on 4 vCPUs (AMD EPYC).", "r²SCAN single point with band energies, 14 runs (8 atoms, 392 k-points): from 10 s (bands at 320 k-points) to 23 s (bands at 1,514 k-points) on 16 vCPUs (AMD EPYC), summing to 3.8 min.", "BoltzTraP2, band interpolation and Boltzmann transport, 5 runs (8 atoms, 6 bands): from 6 s (84 irreducible k-points) to 80 s (2,904 irreducible k-points) on 4 vCPUs (AMD EPYC), summing to 1.9 min.", "BoltzTraP2, band interpolation and Boltzmann transport (8 atoms, 6 bands, 7,568 irreducible k-points): 5.4 min on 32 vCPUs (AMD EPYC).", "Together these used 4.1 vCPU-hours."]}}